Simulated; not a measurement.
{"formula": "Mg2ZrFe9", "space_group": "R-3m", "property": "plasma frequency and Fermi velocity", "method": {"name": "r²SCAN", "program": "The DFT code and BoltzTraP2 26.3.1", "known_error": "In our tests on 28 metals, its plasma frequencies missed the measured ones by 13% in the median and were mostly too high, most of all in the magnets Fe and FeSn, at 1.7 and 2.6 times the measured."}, "notes": ["BoltzTraP2 interpolated the bands from 968 irreducible k-points. The sums over the Fermi surface are at 300 K, without spin–orbit coupling. The plasma frequency is Drude's, unscreened. All electrons are taken to have one mean free path λ, which isn't calculated. Correlations that make electrons heavier are left out.", "These are the figures of the magnetic order that is given, and can change much with that order.", "The remaining notes are on the crystal's structure and ground state.", "r²SCAN puts the magnetic metals Cr, Fe and Co too low in energy beside many of their compounds, so one that has been made can seem unstable, most of all where that element is among its competing phases.", "r²SCAN can give a metal moments that are too large, or that the real one lacks, and can choose the wrong order."], "structure": {"cell": {"a": 4.949, "c": 23.915}, "sites": [["Mg", "6c", 0, 0, 0.1435], ["Zr", "3a", 0, 0, 0], ["Fe", "3b", 0, 0, 0.5], ["Fe", "6c", 0, 0, 0.333], ["Fe", "18h", 0.1669, 0.8331, 0.2497]], "relaxed_in": "r²SCAN", "starting_structure": "a calculated one from the Alexandria database"}, "values": {"plasma_frequency_eV": 3.64, "rms_fermi_velocity_1e5_m_per_s": 3.33, "resistivity_times_mean_free_path_1e-16_ohm_m2": 16.2, "lowest_plasma_frequency_eV": 3.42, "highest_plasma_frequency_eV": 3.74, "resistivity_times_mean_free_path_along_best_axis_1e-16_ohm_m2": 15.7, "resistivity_times_mean_free_path_along_worst_axis_1e-16_ohm_m2": 17.4, "spin_polarisation_of_current_percent": 62}, "ground_state": {"method": "r²SCAN", "program": "dft", "energy_above_hull_meV_per_atom": 127, "magnetic_order": "ferrimagnetic"}, "notes_on_the_results": {"notes": ["The plasma frequency is 3.74 eV in the ab plane and 3.42 along c, with a root mean square of 3.64.", "The resistivity times λ is 15.7 × 10⁻¹⁶ Ω m² in the ab plane and 17.4 along c, with a harmonic mean of 16.2.", "The mean plasma frequency is 3.27 eV for the majority spin and 1.58 eV for the minority spin, which add in squares. In these sums the two spins have 0.16 and 0.48 states per eV and atom, with root-mean-square velocities of 5.99 and 1.68 × 10⁵ m/s. With one relaxation time, the current's spin polarisation is 62%, in favour of the majority spin."]}, "run_times": {"this_property": ["r²SCAN single point with band energies, 9 runs (12 atoms, 784 k-points, spin-polarised): from 14 s (bands at 58 k-points) to 92 s (bands at 320 k-points) on 16 vCPUs, summing to 7.0 min.", "BoltzTraP2, band interpolation and Boltzmann transport, 4 runs (12 atoms, 16 bands): from 11 s (132 irreducible k-points) to 19 s (396 irreducible k-points) on 4 vCPUs (Intel Xeon), summing to 56 s.", "Together these used 1.9 vCPU-hours."]}}